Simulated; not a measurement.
{"formula": "Pd6Cu2In", "space_group": "C2/m", "property": "Bader charges", "method": {"name": "r²SCAN, with Bader's analysis of the density", "program": "our DFT code", "known_error": "In our tests on over 100 crystals, our DFT code's and VASP's mean charges of an element differed by 0.01 e in the median, and by about 0.3 e at most, in perchlorates, where our DFT code's match a calculation with all the electrons."}, "notes": ["Sites are numbered by element in the order of the structure's list, and are given only where an element's atoms differ by 0.05 e or more.", "A Bader charge is not an oxidation state: in a salt it's usually smaller, and in an alloy it also counts how the atoms share the space.", "Our own script averages the atoms' charges, and gives any maximum of the density on a bond between two like atoms of a non-metal or metalloid to those atoms.", "Electrons between the atoms, as in an electride, count as an atom's unless the density has a maximum there."], "structure": {"cell": {"a": 8.433, "b": 3.989, "c": 8.141, "beta": 104.7}, "sites": [["Pd", "4i", 0.0045, 0, 0.3309], ["Pd", "4i", 0.334, 0, 0.4463], ["Pd", "4i", 0.3374, 0, 0.1116], ["Cu", "4i", 0.3218, 0, 0.7665], ["In", "2a", 0, 0, 0]], "relaxed_in": "r²SCAN", "starting_structure": "a calculated one from the Alexandria database"}, "values": {"mean_charges_e": {"Pd": -0.21, "Cu": 0.23, "In": 0.8}, "charges_of_unlike_sites_e": {"Pd1": -0.19, "Pd2": -0.1, "Pd3": -0.33}, "mean_basin_volumes_Å3": {"Pd": 15.8, "Cu": 11.7, "In": 14.4}}, "ground_state": {"method": "r²SCAN", "program": "our DFT code", "energy_above_hull_meV_per_atom": 43, "magnetic_order": "none"}, "run_times": {"this_property": ["Our DFT code, r²SCAN single point with Bader charges (9 atoms, 675 k-points): 19 s on 16 vCPUs (AMD EPYC)."]}}